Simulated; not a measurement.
{"fragment": "Ni(EtCp)2", "formula": "NiC14H18", "covered_by": "H*, 4 in the cell, or 2.6 a nm²", "abbreviations": {"EtCp": "ethylcyclopentadienyl, C7H9"}, "face": "NiSi(111)", "about": "Part of a network of reactions for the thermal atomic layer deposition of NiSi on itself. The slab was cut from the crystal at rev-vdW-DF2's lattice (a = 5.156, b = 3.364, c = 5.600 Å), and is 8.2 Å thick, with its lowest 57% of atoms held and Ni and Si outermost. In rev-vdW-DF2 it had the lowest surface energy, by only 1 to 3%, of 39 endings of 9 low-index faces that aren't polar, each in its smallest cell, at chemical potentials midway between those of the film's equilibria with its two neighbouring solids. In rev-vdW-DF2's tests of this slab with Cl, CO and an adatom, a finer k-mesh than the energies' moved an energy of adsorption by up to 0.01 eV (0.8%), a wider cell (where the site was the same) by 0.009 eV (0.7%), and more held layers by 0.03 eV (2.3%), where the percentages are of those energies' mean size.", "method": "Plane-wave PAW DFT in our DFT code. rev-vdW-DF2 made the structures and vibrations, from starts that learned potentials proposed, and r²SCAN+rVV10, optB88-vdW and RPBE are single points on those structures. optB88-vdW is close kin to rev-vdW-DF2, so their agreement shows little. RPBE has no dispersion, so it binds large fragments too weakly, to the slab and to each other. A star marks what is adsorbed. Energies are electronic, with no zero-point energy unless they say so. PET-MAD ran with D3 dispersion. The slab is Ni56Si64, with its lowest 68 atoms held, in a cell of 1.54 nm² by 27.5 Å, with a dipole correction. Its k-mesh is 2×2 shifted for structures and 3×3 shifted for energies, which are extrapolated from a Gaussian smearing of 0.2 eV. Each energy had a search for lower electronic states. rev-vdW-DF2's also tested for a magnet, and the other methods have spin only where it found one. In a bond or a structure the slab's atoms are marked (s) and the layer's (l), and z is from the slab's highest atom under the layer alone. Atoms count as bonded within 1.22 times the sum of their covalent radii plus 0.1 Å, and hollows of different stacking aren't told apart. Wavenumbers are with the slab held still, so by the reduced mass the stretch of a bond to one of its atoms is too low, by up to about half where that atom is much the lighter. The layer is held still too, so the stretch of a heavy atom's bond to one of its light atoms can be several times too low. The layer's copies are spectators, and whatever the equation names is added to them. Every structure has that same count, which stay whole on the slab but are arranged anew, and its energy is taken against the layer alone, as its own search arranged it, which needn't be the lowest way. What is added can squeeze the spectators into the rest of a small cell, which can cost more than on a wide face at this coverage. Only a metal atom that is added, bare or in a complex, may bond to spectators, and not if one of its ligands is their like. Any other bond to one counts as another species, and so as another step. Whether such a layer would form, or last at a process's temperature, isn't tested here.", "the_layer_alone_in_rev-vdW-DF2": {"copies_by_their_bonds": {"H to 1 Si": 4}}, "known_errors": ["Against 9 binding energies of H, O and small molecules on Ru, Rh and Ir, derived from measurements, the mean absolute error was 0.33 eV (29% of the mean size) in rev-vdW-DF2, 0.49 (43%) in r²SCAN+rVV10, 0.33 (29%) in optB88-vdW and 0.29 (25%) in RPBE. In rev-vdW-DF2, all of them were too strong. RPBE's error is mostly that of NH₃ and two alkanes, which it binds too weakly or not at all. In rev-vdW-DF2, 7 differences between them of over 0.2 eV (0.61 on average) were 25% off, and 100% had the right sign. So rev-vdW-DF2 missed our pass mark (0.2 eV and 25%, with differences under 50% off and 85% right in sign). Trends between faces are barely tested. No measured case had a halogen, a precursor or a large ligand, or was on Mo or a compound.", "In all 26 whole reactions that were checked against tabulated enthalpies (of metal halides, carbonyls and RuO₄), all four methods put the way from the gaseous precursor to the film too far uphill, by a mean 1.6 to 1.9 eV a molecule (47% to 57% of the mean size). Their spread doesn't show this error, and how it's shared among the steps is unknown.", "That check is of clean faces. Among spectators only two values were checked, water's binding among O on Ru and CO's barrier to burning among O on Rh (with 0.44 of a layer, against the measured 0.5), and the mean absolute error was 0.18 eV (20% of the mean size) in rev-vdW-DF2, 0.33 (37%) in r²SCAN+rVV10, 0.18 (21%) in optB88-vdW and 0.27 (30%) in RPBE. These are too few for a pass.", "A lower arrangement may exist. A fragment that is no step's reactant has seldom had such a start.", "Of 161 random states and tops on covered faces, a search twice as long from another seed found one lower by over 0.1 eV for 29 (18%), by 1.12 eV at most, and only a higher one for 25. It found one for 1 of the 2 that had none.", "In 14 random cases with no spin in the narrower cells, VASP's r²SCAN+rVV10 gave the saddles' heights over their two ends within 0.008 eV of this program's on average (1.0% of their mean size), and 0.04 eV at worst."], "search": "The learned potential PET-MAD relaxed 56 starts, and then 32 changes to the lowest. The starts brought the free molecule down onto the layer or into a hole in it, or took its poses from the clean face, so a lower form may lie behind a barrier. Another learned potential relaxed the lowest again. DFT relaxed 5 of the proposed structures.", "reaction": "Ni(EtCp)2(g) → Ni(EtCp)2*", "its_energy_eV": {"covered": {"rev-vdW-DF2": -1.79, "r²SCAN+rVV10": -1.62, "optB88-vdW": -1.87, "RPBE": -0.18, "range": "1.69 eV, 124% of their mean size (0.25 eV without RPBE)", "signs": "agree"}, "clean": {"rev-vdW-DF2": -2.15, "r²SCAN+rVV10": -2.03, "optB88-vdW": -2.21, "RPBE": -0.59}}, "rise_from_the_clean_face_eV": {"rev-vdW-DF2": 0.36, "r²SCAN+rVV10": 0.41, "optB88-vdW": 0.35, "RPBE": 0.41, "range": "0.06 eV, 16% of their mean size (0.06 eV without RPBE)", "signs": "agree"}, "in_rev-vdW-DF2": {"bonded": "C to 1 Si (×2)", "bonded_on_the_clean_face": "C to 1 Si (×2)", "bonds_to_the_slab_Å": {"C30–Si(s)": [2.0], "C32–Si(s)": [1.96]}, "own_bonds_Å": {"C2–C6": 1.53, "Ni1–C9": 2.1, "C6–C9": 1.5, "Ni1–C10": 2.12, "C9–C10": 1.45, "Ni1–C12": 2.15, "C10–C12": 1.42, "Ni1–C14": 2.09, "C12–C14": 1.43, "Ni1–C16": 2.09, "C9–C16": 1.42, "C14–C16": 1.44, "C18–C22": 1.53, "Ni1–C25": 2.04, "C22–C25": 1.5, "Ni1–C26": 1.93, "C25–C26": 1.43, "Ni1–C28": 1.99, "C26–C28": 1.43, "C28–C30": 1.5, "C25–C32": 1.51, "C30–C32": 1.55}, "bader_charge_e": -0.92, "bader_charges_e": {"Ni1": 0.56, "C2": 0.03, "C6": 0.07, "C9": -0.09, "C10": -0.12, "C12": -0.09, "C14": -0.12, "C16": -0.12, "C18": 0.03, "C22": 0.06, "C25": -0.09, "C26": -0.12, "C28": -0.12, "C30": -0.51, "C32": -0.55}, "work_function_eV": {"the_layer_alone": 4.91, "with_it": 4.32}, "to_the_nearest_spectators_Å": ["H5–H(l) 2.62", "H8–H(l) 3.21", "H3–H(l) 3.62"], "structure_Å": "Ni1 0.00 0.00 4.21; C2 -2.10 3.16 4.02; H3 -2.21 2.43 3.19; H4 -2.86 2.91 4.78; H5 -2.35 4.15 3.62; C6 -0.69 3.14 4.60; H7 -0.62 3.92 5.38; H8 0.04 3.44 3.82; C9 -0.25 1.84 5.20; C10 -1.08 0.83 5.82; H11 -2.17 0.87 5.89; C12 -0.25 -0.20 6.34; H13 -0.59 -1.09 6.85; C14 1.09 0.12 5.98; H15 1.97 -0.48 6.21; C16 1.10 1.39 5.32; H17 1.98 1.92 4.94; C18 1.66 -3.20 4.02; H19 1.19 -2.85 4.95; H20 2.52 -3.83 4.28; H21 0.93 -3.84 3.49; C22 2.09 -2.03 3.14; H23 2.53 -2.42 2.20; H24 2.92 -1.47 3.62; C25 1.00 -1.06 2.78; C26 -0.41 -1.32 2.86; H27 -0.90 -2.24 3.16; C28 -1.04 -0.08 2.51; H29 -2.12 0.08 2.52; C30 -0.12 0.78 1.68; H31 -0.05 1.81 2.04; C32 1.25 0.04 1.78; H33 2.07 0.72 2.07; Si(s) -0.85 1.10 -0.16; Si(s) 1.78 -0.61 0.01; H(l) -2.87 5.03 1.20; H(l) 0.33 5.61 1.47; H(l) -5.39 2.59 1.46"}, "run_times": ["a search for a fragment's layers with the learned potential PET-MAD (157 atoms): 5,716 s on 16 vCPUs (Intel Xeon).", "anneals by molecular dynamics, and relaxations with a learned potential, and not DFT (124 atoms): 100 s on one shared H100.", "relaxations with a learned potential, and not DFT, 2 runs (124 to 157 atoms): 1 to 2 s each on one shared H100.", "rev-vdW-DF2 relaxation of a slab in our DFT code, 9 runs (124 to 157 atoms): 77 to 2,070 s each on 16 vCPUs (AMD EPYC, Intel Xeon).", "rev-vdW-DF2 single point on a slab in our DFT code, with a search for lower electronic states, 4 runs (124 to 157 atoms): 57 to 897 s each on 16 vCPUs (AMD EPYC, Intel Xeon).", "a search for a fragment's poses with the learned potential PET-MAD (153 atoms): 2,976 s on 16 vCPUs (AMD EPYC).", "a search for a fragment's poses among spectators with the learned potential PET-MAD (157 atoms): 983 s on 16 vCPUs (AMD EPYC).", "r²SCAN+rVV10 single point on a slab in our DFT code, with a search for lower electronic states, 2 runs (124 to 157 atoms): 301 to 471 s each on 16 vCPUs (Intel Xeon).", "optB88-vdW single point on a slab in our DFT code, with a search for lower electronic states, 2 runs (124 to 157 atoms): 85 to 149 s each on 16 vCPUs (AMD EPYC, Intel Xeon).", "RPBE single point on a slab in our DFT code, with a search for lower electronic states, 2 runs (124 to 157 atoms): 105 to 112 s each on 16 vCPUs (Intel Xeon).", "rev-vdW-DF2 force constants of an adsorbate by finite differences in our DFT code, 6 runs (157 atoms): 986 to 3,887 s each on 16 vCPUs (AMD EPYC, Intel Xeon)."]}